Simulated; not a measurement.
{"formula": "Pr2TmCuS5", "space_group": "Cmc2_1", "property": "effective masses", "method": {"name": "r²SCAN without spin–orbit coupling or phonons, as the bare bands' conductivity masses, averaged over each edge's carriers at 300 K", "program": "Our DFT code and BoltzTraP2 26.3.1"}, "notes": ["A carrier's mass is the harmonic mean over directions.", "The distance to the next band is the least at one k-point, among the states within 0.1 eV of the edge.", "Real 4f levels, which are left out, can lie within the gap, and then take the place of a band edge.", "Coordinates of k are in the reciprocal axes of the conventional cell.", "The remaining notes are on the crystal's structure and ground state.", "Pr and Tm are calculated as trivalent, with their 4f electrons held in the core, so those moments and levels are left out. Their PAW files are pslibrary's, regenerated with an added f projector that was set by agreement with VASP.", "Tm's empty 4f level may really lie below the conduction band, and narrow the gap.", "r²SCAN puts Cu's and Ag's filled d levels too high, so such a compound's gap is typically 0.6 to 1.1 eV too narrow, and can close."], "caution": "Some of these results are doubtful; see the notes after them.", "structure": {"cell": {"a": 3.924, "b": 16.825, "c": 11.685}, "sites": [["Pr", "4a", 0, 0.1091, 0], ["Pr", "4a", 0, 0.1234, 0.3758], ["Tm", "4a", 0, 0.1946, 0.6762], ["Cu", "4a", 0, 0.4428, 0.2326], ["S", "4a", 0, 0.0439, 0.6311], ["S", "4a", 0, 0.2891, 0.018], ["S", "4a", 0, 0.3118, 0.3333], ["S", "4a", 0, 0.3548, 0.6845], ["S", "4a", 0, 0.4988, 0.907]], "relaxed_in": "r²SCAN", "starting_structure": "a calculated one from the Alexandria database"}, "values": {"electron_mass_mₑ": 1.5, "electron_masses_by_direction_mₑ": {"along a": 1.2, "along c": 1.3, "along b": 2.5}, "electron_density_of_states_mass_mₑ": 2.5, "effective_density_of_conduction_states_at_300_K_per_cm3": 9.7e+19, "conduction_bottom_at": "zone-boundary point k = (0, 1, 0)", "distance_to_the_next_conduction_band_eV": 0.21, "hole_mass_mₑ": 0.81, "hole_masses_by_direction_mₑ": {"along a": 0.36, "along c": 1.3, "along b": 5.9}, "hole_density_of_states_mass_mₑ": 1.2, "effective_density_of_valence_states_at_300_K_per_cm3": 3.2e+19, "valence_top_at": "Γ", "distance_to_the_next_valence_band_eV": 0.21}, "ground_state": {"method": "r²SCAN", "program": "our DFT code", "energy_above_hull_meV_per_atom": 4, "magnetic_order_without_4f_moments": "none"}, "notes_on_the_results": {"notes": ["The gap of these bands, 0.49 eV, is well under HSE06's, 0.95, so their edges may be other states than the real ones, or have other shapes."], "on_the_method": {"known_error": "These bands' gap is far from HSE06's, which our tests don't cover, and a light band's mass can then be off by a factor of two or more."}}, "run_times": {"this_property": ["Our DFT code, r²SCAN single point with band energies, 6 runs (18 atoms, 81 k-points): from 15 s (bands at 117 k-points) to 70 s (bands at 320 k-points) on 16 vCPUs, summing to 3.8 min.", "Our DFT code, r²SCAN single point with band energies (18 atoms, 81 k-points, bands at 1 k-point): 51 s on 4 vCPUs (Intel Xeon).", "BoltzTraP2, band interpolation and Boltzmann transport (18 atoms, 6 bands, 477 irreducible k-points): 10 s on 4 vCPUs (AMD EPYC).", "Together these used 65 vCPU-minutes."]}}